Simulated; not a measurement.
{"formula": "Ca10Si6F", "space_group": "I-42m", "property": "surface energy and work function", "of": {"face": "(1 1 2)", "terminations": ["Ca, with 2 Ca at 0.34 Å beneath it as cut", "Ca2F, with Ca at 0.58 Å and 2 Ca at 0.88 Å beneath it as cut"]}, "method": {"name": "r²SCAN on a slab", "program": "dft", "known_error": "In our r²SCAN tests on four faces of Fe and Ni, work functions were 0.25 to 1.0 eV too low, and Fe's mean surface energy matched measurement; other magnets' are untested."}, "notes": ["The slab was started in the crystal's magnetic order, and no other was tried at the face.", "The surface stress is rough: in our test on one face of a metal, it went from 0.8 to 1.9 N/m with the mesh and the thickness.", "The cut breaks 16.3 Ca–Si (3.05 to 3.67 Å), 11.2 Ca–Ca (3.48 to 3.88 Å) and 1.0 Ca–F (2.34 Å) bonds per nm², for the two new faces together.", "The slab's two sides differ, so its energy and stress are their means, and any pair of numbers is in the order of the terminations.", "The slab is bare and stoichiometric. A learned potential (PET-OMat) chose its cut and starting positions, from which r²SCAN relaxed it, with its middle held. A reconstruction may have been missed, and no other thickness was tried."], "caution": "The crystal's structure or ground state is in some doubt; see the notes after the results.", "values": {"mean_surface_energy_J_per_m2": 0.76, "work_function_eV": [2.64, 2.04], "mean_tensile_surface_stress_averaged_over_directions_N_per_m": 0.9, "outer_atoms_move_out_from_slab_middle_A": [{"Ca": -0.14}, {"Ca": -0.25, "F": -0.03}]}, "structure": {"cell": {"a": 7.63, "c": 14.673}, "sites": [["Ca", "4d", 0, 0.5, 0.25], ["Ca", "8i", 0.1676, 0.1676, 0.101], ["Ca", "8i", 0.18, 0.18, 0.3904], ["Si", "4c", 0, 0.5, 0], ["Si", "8i", 0.1117, 0.1117, 0.7473], ["F", "2a", 0, 0, 0]], "relaxed_in": "r²SCAN", "starting_structure": "a calculated one from the Materials Project", "slab": {"atoms": 51, "thickness_A": 13.0, "surface_cell": {"a": 9.11, "b": 10.79, "gamma": 90.0}}}, "ground_state": {"method": "r²SCAN", "program": "dft", "energy_above_hull_meV_per_atom": 6, "magnetic_order": "ferromagnetic", "kind_of_order_is_decided_in_this_method": false}, "notes_on_the_results": {"notes": ["Another cut of this face gives 0.85 J/m², as the mean of its two sides.", "The remaining notes are on the crystal's structure and ground state.", "The magnetic order is undecided, since the lowest states are too close to rank with confidence. DFT often gives a metal weak moments that the real one lacks, so this one's may not be real."]}, "run_times": {"this_property": ["The learned potential PET-OMat, first guess at the structure, which DFT may not use (17 atoms): 8 s on 4 vCPUs (Intel Xeon).", "The learned potential PET-OMat, screening and relaxations of candidate slabs, 3 runs (at most 96 atoms): from 54 s (1 face) to 3.8 min (13 faces) on 16 vCPUs, summing to 6.1 min.", "r²SCAN relaxation in a fixed cell, 6 runs (spin-polarised, cell with vacuum): from 91 s (34 atoms, 20 k-points, 5 steps) to 11 min (51 atoms, 16 k-points, 6 steps) on 16 vCPUs, summing to 38 min.", "r²SCAN single point, 10 runs (spin-polarised): from 82 s (17 atoms, 480 k-points) to 15 min (68 atoms, 32 k-points, cell with vacuum) on 16 vCPUs, summing to 66 min.", "Together these used 29 vCPU-hours.", "These runs were for 6 cuts of its faces together."]}}